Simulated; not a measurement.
{"material": "Cu(111) on N-ended TaN(10−12) (tungsten carbide structure)", "family": "metal films on conducting carbides and nitrides", "design": {"metal": "Cu(111)", "substrate": "theta-TaN(10-12):N"}, "interface": "Cu(111) on N-ended TaN(10−12) (tungsten carbide structure)", "metal_structure": "fcc", "model": "A clean film on a clean face, at 0 K. It is strained to a common cell with at least six of its atoms to a layer, and never to a smaller one or a multiple of that, even where the two lattices match, so it usually meets the face at many different sites. The work of adhesion is the work to part them, or twice the metal's surface energy if that is less. The contact angle follows from it by the Young–Dupré equation.", "method": "r²SCAN+rVV10 with PAW at 450 eV, in the DFT code. The learned potential PET-MAD searched for the face's reconstruction and the film's placing, and DFT relaxed the lowest that it found, with the ceramic's lower half held and the film's outer layers rigid. There is no dipole correction. Each material's crystal and surface energy, and an insulator's band edges, were calculated once beforehand, and aren't among this design's timed runs.", "check_against_measurements": {"summary": "The work of adhesion was compared with published wetting, mostly read at second hand (Samsonov 1980, Xiao 1996, Nicholas 1998, Frage 2002, and others). Nearly all is of liquid drops, whose works were divided by 0.78, the median ratio of the liquids' measured tensions to the calculated surface energies. Only six pairs on these crystals were scored, too few for a verdict. Changes between Ag, Cu, Co and Ni on TiN were 0.89 J/m² off, against 1.68 for predicting none. The one change of substrate was 2.7 J/m² off, against a single doubtful angle for Co on ZrN, so the least change is supported only for a change of metal. On TiN and TiC, Ag, Cu, Co and Sn came out 0.5 to 1.2 J/m² too high. Pairs that reacted in the laboratory or were disputed were left out, though some are allowed here, such as Co on TiC. The angle was not scored, and the height is unchecked. Those six are all on the rock salt structure. Two that were found later, Cu on Mo₂C and Ag on Ti₂SnC, were missed by 0.1 and 0.2 J/m². The second was calculated to wet fully, so its value is just twice silver's surface energy. The other structures are unchecked, as are films of Sb, Bi and compounds.", "properties": {"work of adhesion": {"bar": "missed, with an error in a change of 1.30 J/m² where at most 0.45 was allowed, on 4 independent changes where 8 were needed", "least_change_taken_as_resolved": "1.5 J/m²"}}}, "known_limit": "The work to part is the strained film's, while the metal's surface energy is the unstrained one. The contact angle, the cap on the work of adhesion and any interface energy therefore mix the two, and may be biased where the strain changes the film's area by over 5%, as it does in this cell. The size of that bias wasn't calculated.", "warnings": ["This face's ending names its highest atoms, or an ionic crystal's highest cation, which needn't make up its whole outer plane."], "work_of_adhesion_J_per_m2": 2.02, "work_to_part_J_per_m2": 2.02, "work_to_part_before_sides_relax_J_per_m2": 3.03, "work_to_part_by_PET_MAD_J_per_m2": 1.7, "contact_angle_degrees": 85, "metal_surface_energy_J_per_m2": 1.85, "ceramic_surface_energy_mean_of_both_faces_J_per_m2": 3.75, "first_layer_above_highest_ceramic_atom_angstrom": 1.56, "first_layer_to_nearest_ceramic_atom": {"Cu–N": {"least_angstrom": 1.98, "mean_angstrom": 2.35}, "Cu–Ta": {"least_angstrom": 2.67, "mean_angstrom": 2.86}}, "in_the_top_angstrom_of_a_cell_of_the_bare_face": "1 N and 1 Ta", "area_angstrom2": 51.3, "film_principal_strains": [-0.0146, -0.052], "angle_as_laid_between_film_shortest_in_plane_bond_and_face_shortest_repeat_degrees": 14.0, "k_mesh": [4, 3, 1], "crystals": ["TaN is indexed in P-6m2, with a = 2.930 Å, c = 2.880 Å, as DFT relaxed it. It started from the Crystallography Open Database's entry 1538016, which PET-MAD relaxed first."], "structure_relaxed_by_PET_MAD": {"cell_angstrom": [[6.529, 0.0, 0.0], [2.585, 7.855, 0.0], [0.0, 0.0, 27.044]], "elements": ["N", "N", "N", "Ta", "Ta", "Ta", "N", "N", "N", "Ta", "Ta", "Ta", "N", "N", "N", "Ta", "Ta", "Ta", "N", "N", "N", "Ta", "Ta", "Ta", "N", "N", "N", "Ta", "Ta", "Ta", "N", "N", "N", "Ta", "Ta", "Ta", "N", "N", "N", "Ta", "Ta", "Ta", "Cu", "Cu", "Cu", "Cu", "Cu", "Cu", "Cu", "Cu", "Cu", "Cu", "Cu", "Cu", "Cu", "Cu", "Cu", "Cu", "Cu", "Cu", "Cu", "Cu", "Cu", "Cu", "Cu", "Cu", "Cu", "Cu", "Cu", "Cu", "Cu", "Cu", "Cu", "Cu", "Cu", "Cu", "Cu", "Cu", "Cu", "Cu", "Cu", "Cu"], "positions_angstrom": [[5.658, 1.197, 13.594], [4.339, 3.818, 13.584], [3.082, 6.445, 13.593], [2.488, 4.53, 12.937], [7.74, 7.158, 12.933], [3.8, 1.898, 12.924], [1.962, 0.988, 12.333], [7.185, 3.603, 12.328], [5.862, 6.223, 12.355], [6.59, 1.671, 11.745], [5.275, 4.28, 11.749], [3.944, 6.904, 11.704], [3.264, 3.275, 11.23], [1.948, 5.898, 11.233], [4.579, 0.658, 11.231], [1.341, 3.954, 10.378], [6.552, 6.574, 10.383], [2.658, 1.333, 10.374], [0.694, 0.354, 9.985], [5.911, 2.968, 9.991], [4.601, 5.583, 9.99], [3.988, 3.642, 9.161], [2.674, 6.26, 9.161], [5.303, 1.024, 9.161], [2.048, 2.667, 8.696], [7.262, 5.286, 8.696], [3.362, 0.049, 8.696], [6.628, 3.328, 7.897], [5.313, 5.946, 7.897], [1.413, 0.71, 7.897], [4.684, 2.351, 7.48], [3.369, 4.969, 7.48], [8.583, 7.588, 7.48], [2.724, 3.007, 6.587], [7.938, 5.625, 6.587], [4.038, 0.388, 6.587], [0.755, 2.019, 6.297], [5.97, 4.637, 6.297], [4.655, 7.255, 6.297], [5.322, 2.67, 5.5], [4.007, 5.289, 5.5], [0.107, 0.052, 5.5], [1.388, 3.806, 15.324], [3.272, 5.47, 15.392], [2.707, 7.73, 15.212], [5.557, 4.58, 15.086], [5.199, 7.038, 14.201], [1.984, 1.433, 15.212], [7.316, 6.112, 15.356], [6.817, 8.457, 15.349], [3.714, 3.064, 15.376], [6.133, 2.194, 15.254], [0.989, 2.415, 17.358], [2.804, 4.037, 17.434], [2.264, 6.383, 17.424], [5.178, 3.219, 17.36], [4.658, 5.571, 17.366], [4.113, 7.908, 17.276], [6.962, 4.781, 17.388], [6.441, 7.153, 17.414], [3.334, 1.665, 17.406], [8.286, 8.716, 17.376], [0.547, 1.084, 19.488], [2.37, 2.654, 19.488], [1.839, 5.011, 19.488], [4.723, 1.869, 19.488], [4.192, 4.226, 19.488], [3.662, 6.582, 19.488], [6.546, 3.44, 19.488], [6.015, 5.796, 19.488], [5.485, 8.153, 19.488], [7.838, 7.367, 19.488], [1.408, 3.702, 21.544], [3.231, 5.273, 21.544], [2.701, 7.629, 21.544], [5.584, 4.487, 21.544], [5.054, 6.844, 21.544], [1.939, 1.345, 21.544], [7.407, 6.058, 21.544], [6.877, 8.415, 21.544], [3.762, 2.916, 21.544], [6.115, 2.131, 21.544]]}, "structure_relaxed_by_DFT": {"cell_angstrom": [[6.529, 0.0, 0.0], [2.585, 7.855, 0.0], [0.0, 0.0, 27.044]], "elements": ["N", "N", "N", "Ta", "Ta", "Ta", "N", "N", "N", "Ta", "Ta", "Ta", "N", "N", "N", "Ta", "Ta", "Ta", "N", "N", "N", "Ta", "Ta", "Ta", "N", "N", "N", "Ta", "Ta", "Ta", "N", "N", "N", "Ta", "Ta", "Ta", "N", "N", "N", "Ta", "Ta", "Ta", "Cu", "Cu", "Cu", "Cu", "Cu", "Cu", "Cu", "Cu", "Cu", "Cu", "Cu", "Cu", "Cu", "Cu", "Cu", "Cu", "Cu", "Cu", "Cu", "Cu", "Cu", "Cu", "Cu", "Cu", "Cu", "Cu", "Cu", "Cu", "Cu", "Cu", "Cu", "Cu", "Cu", "Cu", "Cu", "Cu", "Cu", "Cu", "Cu", "Cu"], "positions_angstrom": [[5.677, 1.18, 13.577], [4.332, 3.805, 13.565], [3.092, 6.445, 13.577], [2.515, 4.54, 12.932], [7.763, 7.151, 12.932], [3.844, 1.899, 12.924], [1.985, 0.991, 12.334], [7.207, 3.61, 12.316], [5.869, 6.228, 12.346], [6.612, 1.674, 11.726], [5.294, 4.281, 11.72], [3.955, 6.901, 11.674], [3.283, 3.278, 11.216], [1.965, 5.899, 11.22], [4.6, 0.662, 11.217], [1.356, 3.956, 10.373], [6.566, 6.575, 10.382], [2.673, 1.334, 10.376], [0.71, 0.358, 9.991], [5.927, 2.974, 9.996], [4.613, 5.587, 9.992], [3.988, 3.642, 9.161], [2.674, 6.26, 9.161], [5.303, 1.024, 9.161], [2.048, 2.667, 8.696], [7.262, 5.286, 8.696], [3.362, 0.049, 8.696], [6.628, 3.328, 7.897], [5.313, 5.946, 7.897], [1.413, 0.71, 7.897], [4.684, 2.351, 7.48], [3.369, 4.969, 7.48], [8.583, 7.588, 7.48], [2.724, 3.007, 6.587], [7.938, 5.625, 6.587], [4.038, 0.388, 6.587], [0.755, 2.019, 6.297], [5.97, 4.637, 6.297], [4.655, 7.255, 6.297], [5.322, 2.67, 5.5], [4.007, 5.289, 5.5], [0.107, 0.052, 5.5], [1.369, 3.85, 15.282], [3.274, 5.514, 15.367], [2.718, 7.768, 15.202], [5.557, 4.621, 15.025], [5.2, 7.137, 14.095], [1.978, 1.477, 15.155], [7.3, 6.156, 15.366], [6.79, 8.478, 15.351], [3.702, 3.104, 15.351], [6.111, 2.22, 15.21], [0.979, 2.424, 17.319], [2.79, 4.05, 17.399], [2.256, 6.393, 17.394], [5.167, 3.225, 17.317], [4.649, 5.575, 17.334], [4.108, 7.919, 17.25], [6.949, 4.787, 17.374], [6.431, 7.163, 17.414], [3.321, 1.677, 17.379], [8.276, 8.722, 17.338], [0.543, 1.093, 19.455], [2.366, 2.664, 19.455], [1.835, 5.021, 19.455], [4.719, 1.879, 19.455], [4.188, 4.235, 19.455], [3.658, 6.592, 19.455], [6.542, 3.45, 19.455], [6.011, 5.806, 19.455], [5.481, 8.163, 19.455], [7.834, 7.377, 19.455], [1.404, 3.712, 21.511], [3.227, 5.283, 21.511], [2.697, 7.639, 21.511], [5.58, 4.497, 21.511], [5.05, 6.854, 21.511], [1.935, 1.355, 21.511], [7.403, 6.068, 21.511], [6.873, 8.425, 21.511], [3.758, 2.926, 21.511], [6.111, 2.141, 21.511]]}, "run_times": ["search of a film's placings with PET-MAD (82 atoms): 79 s on 16 vCPUs (AMD EPYC).", "r²SCAN+rVV10 relaxation of a slab, 5 runs (40 to 82 atoms): 40 to 382 s each on 16 vCPUs (AMD EPYC, Intel Xeon)."]}